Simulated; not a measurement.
{"molecule": "Zr(NMe2)3(SMe)", "what": "How tris(dimethylamido)(methanethiolato)zirconium ionises, takes up an electron and breaks into ions, in the gas", "formula": "C7H21N3SZr", "ligands": {"NMe2": "dimethylamido", "SMe": "methanethiolato"}, "about": "Each species is calculated as one molecule in vacuum, in its lowest form found. Molecules are chosen to fill series, and some have never been made.", "series": ["The ions of M(NMe2)3(SMe), in the gas", "The ions of Zr(SMe)X3, in the gas", "The ions of Zr(NMe2)3X, in the gas", "The ions of Zr(NMe2)₄₋ₙ(SMe)ₙ, in the gas", "Ions by the loss of NMe2 from M(NMe2)3(SMe), in the gas", "Ions by the loss of X from Zr(SMe)X3, in the gas", "Ions by the loss of NMe2 from Zr(NMe2)3X, in the gas", "Ions by the loss of SMe from M(NMe2)3(SMe), in the gas", "Ions by the loss of SMe from Zr(SMe)X3, in the gas", "Ions by the loss of X from Zr(NMe2)3X, in the gas"], "method": {"program": "PySCF 2.15.1, with density fitting. Our own code converges most of its orbitals, by direct minimisation, moves the atoms, and does some of its sums in a faster order.", "structures": "Relaxed in ωB97X-D3(BJ) and def2-TZVP (def2-SVP on C and H past 12 atoms), with core potentials beyond Kr, and with diffuse s and p functions for an anion. Differences of its forces gave the harmonic vibrations. Hirshfeld's charges and spins rest on spherical, spin-restricted Hartree–Fock atoms in their ground configurations, with fractional fillings.", "search": "A neutral's shapes, conformers and spins were searched with the learned potential OrbMol-v2, and then with DFT. Each ion was relaxed in its likely spins, first in def2-SVP, from the neutral's structure, from forms that the potential proposed and, with up to 8 atoms, from stretched and bent ones. NMe2⁺ and SMe⁺ also started with a hydrogen moved on to the radical's N, O or S. An ion is given in the lowest form that any start reached, even if its bonds changed. Other isomers weren't searched for, and may lie lower.", "energies": "Differences of single points on those structures, with all electrons and scalar relativity (X2C), in x2c-TZVPPall with diffuse s, p and d functions (on H, x2c-TZVPall with a diffuse s). Each electronic state is the lowest found in ωB97X-D3(BJ), and the other methods start from it. Open shells are unrestricted, and so is a singlet where that was found to lower it. The main method is ωB97M-V, whose VV10 term is added after convergence, and B2GP-PLYP is a double hybrid. Each species has the spin that is lowest in ωB97M-V, unless all three other functionals put another lower. PBE0, and r²SCAN more so, tend to spread a hole or an extra electron too widely, which makes such ions too stable. An anion counts only if it holds its electron, in ωB97M-V and at its own structure, since the energy of one that doesn't depends on the basis.", "shared_terms": "Every method's value includes the same spin–orbit shift, from two-component X2C with Boettger's screening, in a split-valence basis, with 30% exact and 70% non-collinear Slater exchange, whose spin part is scaled where a transition metal's spin would otherwise change. In tests that scaling itself lowered a state by up to 0.14 eV (2% of an ionisation energy), and which states had it isn't recorded. The shift can also miss much of a degenerate level's lowering, which matters most in small radicals of heavy metals. Adiabatic values and thresholds are for 0 K, with the same unscaled zero-point energies. Vertical ones have none. An affinity is positive where the anion lies below the neutral.", "neutrals_whose_search_was_refined_in_PBE0-D3(BJ)_in_dft": ["Zr(NMe2)3(SMe)", "NMe2", "Zr(NMe2)3", "SMe"]}, "checks_against_measurements": ["On 24 measured vertical ionisation energies of transition metals' compounds (d⁰ and d¹⁰ halides and oxides, metallocenes and two carbonyls), ωB97M-V is off by a mean of 0.22 eV (2.3%), which passes the limit of 5% that was set beforehand, as do its trends. It had no case like this one, so this counts as unchecked.", "On 23 measured adiabatic ionisation energies of transition metals' compounds (small oxides, carbonyls, Cp compounds and three monofluorides), ωB97M-V is off by a mean of 0.22 eV (2.9%), which passes the limit of 5% that was set beforehand, as do its trends. It had no case like this one, so this counts as unchecked.", "On 36 measured adiabatic electron affinities of transition metals' compounds (mostly oxides and carbonyls, with only two halides), ωB97M-V is off by a mean of 0.20 eV (9.8%), which passes the limit of 12% that was set beforehand, as do its trends. It had no case like this one, so this counts as unchecked.", "On 14 measured vertical detachment energies (two thirds of them of metal halides' closed-shell anions), ωB97M-V is off by a mean of 0.13 eV (2.7%), but that is too few to judge. It gave no value for 1 more. Its mean signed error is -2.0%, and its largest is 0.22 eV. Its differences between related molecules are 17% off, and 5 of the 5 that are clearly not zero have the right sign. The other methods' mean errors are PBE0-D3(BJ) 11.1% on 14, r²SCAN-D4 15.0% on 14, B2GP-PLYP-D3(BJ) 5.4% on 14, CCSD(T) 1.2% on 14.", "On 16 measured thresholds of dissociative ionisation (of halomethanes, three hydrides and three carbonyls), ωB97M-V is off by a mean of 0.25 eV (2.1%), which passes the limit of 3% that was set beforehand, as do its trends. It had no case like this one, so this counts as unchecked.", "Vertical affinities and the other thresholds have no check of their own."], "check_of_the_search": "120 of these molecules, of up to 25 atoms, were drawn at random and calculated again from other starts, with twice the search. Of 63 main-group ones, 59 kept their ionisation energies and adiabatic affinity within 0.05 eV (about 0.5% of an ionisation energy), and in 1 a value changed by over 0.2 eV or only one search found the ion. Of 57 with a transition metal, 54 kept their ionisation energies and adiabatic affinity within 0.05 eV (about 0.5% of an ionisation energy), and in none a value changed by over 0.2 eV or only one search found the ion.", "check_in_a_second_code": "Psi4 1.11 repeated ωB97M-V's single points for 56 small molecules drawn at random, from its own first guess and with no search for the electronic state. Of 99 adiabatic ionisation energies and affinities, 88 agree within 0.02 eV (about 0.2% of an ionisation energy, or 1% of an affinity), and 9 differ by over 0.1 eV. In 8 of those Psi4's total energies are the higher, as they would be if it stopped in a higher state. The median difference is 0.3 meV. ", "doubts": ["Some of these results are doubtful; see the notes after them."], "ionisation": {"vertical_ionisation_energy": {"eV": {"ωB97M-V": 7.85, "PBE0-D3(BJ)": 7.38, "r²SCAN-D4": 7.1, "B2GP-PLYP-D3(BJ)": 7.81}, "agreement": "They agree on its sign, and span 0.75 eV (10% of ωB97M-V's).", "of_which_eV": {"spin–orbit": 0.0}}, "adiabatic_ionisation_energy": {"eV": {"ωB97M-V": 7.13, "PBE0-D3(BJ)": 6.93, "r²SCAN-D4": 6.79, "B2GP-PLYP-D3(BJ)": 7.08}, "agreement": "They agree on its sign, and span 0.34 eV (5% of ωB97M-V's).", "of_which_eV": {"zero-point": 0.01, "spin–orbit": 0.0}}, "the_ion's_relaxation_from_the_neutral's_structure_in_ωB97M-V_eV": -0.73, "the_orbital_that_is_emptied_in_ωB97M-V": {"percent_on": {"N 2p": 49, "S 3p": 30, "H 1s": 13, "Zr 4d": 4}, "rms_radius_Å": 2.3, "without_that_electron_it_is_a": "doublet"}}, "attachment": {"adiabatic_electron_affinity": {"eV": {"ωB97M-V": 0.03, "PBE0-D3(BJ)": 0.03, "r²SCAN-D4": 0.03, "B2GP-PLYP-D3(BJ)": -0.15}, "agreement": "They leave its sign open, as one is within 0.05 eV of zero, and span 0.18 eV.", "of_which_eV": {"zero-point": 0.14, "spin–orbit": 0.0}}, "anion's_vertical_detachment_energy": {"eV": {"ωB97M-V": 0.49, "PBE0-D3(BJ)": 0.49, "r²SCAN-D4": 0.47, "B2GP-PLYP-D3(BJ)": 0.32}, "agreement": "They agree on its sign, and span 0.17 eV (35% of ωB97M-V's).", "of_which_eV": {"spin–orbit": 0.0}}, "the_extra_electron's_orbital_in_the_relaxed_anion_in_ωB97M-V": {"percent_on": {"Zr 4d": 84, "C 2p": 4, "beyond the free atoms' filled and partly filled shells": 4}, "rms_radius_Å": 1.8, "without_that_electron_it_is_a": "singlet"}, "notes": ["At the neutral's structure, Zr(NMe2)3(SMe)⁻ isn't bound in these calculations, so no vertical affinity is given.", "With its dipole of 2.6 D in ωB97M-V, the neutral may hold an electron very weakly at its own structure, farther out than these bases reach."]}, "breaking": {"a_threshold_is": "The least energy that an electron has to bring, for two parts at rest in their lowest forms. An ion can appear later than that, since no barrier or rate of breaking is calculated, and attachment happens only at the molecule's resonances, which aren't calculated either. A negative threshold means that the step gives out energy. To break a bond into neutrals or an ion pair, an electron usually has to excite the molecule first, which can take several eV more than the energy given. Only the breaks that are listed were calculated, and another, such as one within a ligand or the loss of H2 or HX, may need less.", "breaks": [{"parts": [{"species": "Zr(NMe2)2(SMe)", "name": "bis(dimethylamido)(methanethiolato)zirconium", "spins": {"Zr(NMe2)2(SMe)": "doublet", "Zr(NMe2)2(SMe)⁺": "singlet", "Zr(NMe2)2(SMe)⁻": "singlet"}, "in_ωB97M-V_eV": {"adiabatic ionisation energy": 5.54, "adiabatic electron affinity": 0.25}}, {"species": "NMe2", "name": "dimethylaminyl radical", "spins": {"NMe2": "doublet", "NMe2⁺": "singlet", "NMe2⁻": "singlet"}, "in_ωB97M-V_eV": {"adiabatic ionisation energy, to NMe2⁺ (rearranged)": 5.76, "adiabatic electron affinity": 0.47}, "notes": ["NMe2⁺ has 1 stretched or broken C–H bond (1.97 Å) and 1 new N–H contact at a bonding distance (1.02 Å).", "In the search's def2-SVP, the lowest form with the neutral's bonds is a triplet 3.2 eV higher, which may not be a minimum."]}], "thresholds": [{"bond dissociation energy at 0 K": "Zr(NMe2)3(SMe) → Zr(NMe2)2(SMe) + NMe2", "eV": {"ωB97M-V": 3.86, "PBE0-D3(BJ)": 3.72, "r²SCAN-D4": 3.6, "B2GP-PLYP-D3(BJ)": 3.97}, "agreement": "They agree on its sign, and span 0.37 eV (10% of ωB97M-V's).", "of_which_eV": {"zero-point": -0.11, "spin–orbit": 0.0}}, {"dissociative ionisation": "e⁻ + Zr(NMe2)3(SMe) → Zr(NMe2)2(SMe)⁺ + NMe2 + 2 e⁻", "eV": {"ωB97M-V": 9.4, "PBE0-D3(BJ)": 9.22, "r²SCAN-D4": 9.1, "B2GP-PLYP-D3(BJ)": 9.4}, "agreement": "They agree on its sign, and span 0.30 eV (3% of ωB97M-V's).", "of_which_eV": {"zero-point": -0.07, "spin–orbit": 0.0}, "dissociation_energy_of_Zr(NMe2)3(SMe)⁺_into_these_in_ωB97M-V_eV": 2.28}, {"dissociative ionisation": "e⁻ + Zr(NMe2)3(SMe) → Zr(NMe2)2(SMe) + NMe2⁺ (rearranged) + 2 e⁻", "eV": {"ωB97M-V": 9.61, "PBE0-D3(BJ)": 9.61, "r²SCAN-D4": 9.59, "B2GP-PLYP-D3(BJ)": 9.71}, "agreement": "They agree on its sign, and span 0.12 eV (1% of ωB97M-V's).", "of_which_eV": {"zero-point": 0.04, "spin–orbit": 0.0}, "dissociation_energy_of_Zr(NMe2)3(SMe)⁺_into_these_in_ωB97M-V_eV": 2.49}, {"dissociative attachment": "e⁻ + Zr(NMe2)3(SMe) → Zr(NMe2)2(SMe)⁻ + NMe2", "eV": {"ωB97M-V": 3.6, "PBE0-D3(BJ)": 3.55, "r²SCAN-D4": 3.45, "B2GP-PLYP-D3(BJ)": 3.67}, "agreement": "They agree on its sign, and span 0.22 eV (6% of ωB97M-V's).", "of_which_eV": {"zero-point": -0.18, "spin–orbit": 0.0}, "dissociation_energy_of_Zr(NMe2)3(SMe)⁻_into_these_in_ωB97M-V_eV": 3.63}, {"dissociative attachment": "e⁻ + Zr(NMe2)3(SMe) → Zr(NMe2)2(SMe) + NMe2⁻", "eV": {"ωB97M-V": 3.39, "PBE0-D3(BJ)": 3.32, "r²SCAN-D4": 3.2, "B2GP-PLYP-D3(BJ)": 3.51}, "agreement": "They agree on its sign, and span 0.31 eV (9% of ωB97M-V's).", "of_which_eV": {"zero-point": -0.19, "spin–orbit": 0.0}, "dissociation_energy_of_Zr(NMe2)3(SMe)⁻_into_these_in_ωB97M-V_eV": 3.42}, {"ion pair": "e⁻ + Zr(NMe2)3(SMe) → Zr(NMe2)2(SMe)⁺ + NMe2⁻ + e⁻", "eV": {"ωB97M-V": 8.94, "PBE0-D3(BJ)": 8.82, "r²SCAN-D4": 8.7, "B2GP-PLYP-D3(BJ)": 8.94}, "agreement": "They agree on its sign, and span 0.24 eV (3% of ωB97M-V's).", "of_which_eV": {"zero-point": -0.14, "spin–orbit": 0.0}}]}, {"parts": [{"species": "Zr(NMe2)3", "name": "tris(dimethylamido)zirconium", "spins": {"Zr(NMe2)3": "doublet", "Zr(NMe2)3⁺": "singlet", "Zr(NMe2)3⁻": "singlet"}, "in_ωB97M-V_eV": {"adiabatic ionisation energy": 5.17, "adiabatic electron affinity": 0.08}}, {"species": "SMe", "name": "methanethiyl radical", "spins": {"SMe": "doublet", "SMe⁺": "singlet", "SMe⁻": "singlet"}, "in_ωB97M-V_eV": {"adiabatic ionisation energy, to SMe⁺ (rearranged)": 7.86, "adiabatic electron affinity": 1.8}, "notes": ["SMe⁺ has 1 stretched or broken C–H bond (2.25 Å) and 1 new S–H contact at a bonding distance (1.35 Å).", "In the search's def2-SVP, the lowest form with the neutral's bonds is a triplet 1.2 eV higher, which may not be a minimum."]}], "thresholds": [{"bond dissociation energy at 0 K": "Zr(NMe2)3(SMe) → Zr(NMe2)3 + SMe", "eV": {"ωB97M-V": 3.85, "PBE0-D3(BJ)": 3.77, "r²SCAN-D4": 3.72, "B2GP-PLYP-D3(BJ)": 3.95}, "agreement": "They agree on its sign, and span 0.23 eV (6% of ωB97M-V's).", "of_which_eV": {"zero-point": -0.1, "spin–orbit": -0.01}}, {"dissociative ionisation": "e⁻ + Zr(NMe2)3(SMe) → Zr(NMe2)3⁺ + SMe + 2 e⁻", "eV": {"ωB97M-V": 9.02, "PBE0-D3(BJ)": 8.92, "r²SCAN-D4": 8.87, "B2GP-PLYP-D3(BJ)": 9.02}, "agreement": "They agree on its sign, and span 0.15 eV (2% of ωB97M-V's).", "of_which_eV": {"zero-point": -0.03, "spin–orbit": -0.01}, "dissociation_energy_of_Zr(NMe2)3(SMe)⁺_into_these_in_ωB97M-V_eV": 1.89}, {"dissociative ionisation": "e⁻ + Zr(NMe2)3(SMe) → Zr(NMe2)3 + SMe⁺ (rearranged) + 2 e⁻", "eV": {"ωB97M-V": 11.71, "PBE0-D3(BJ)": 11.78, "r²SCAN-D4": 11.7, "B2GP-PLYP-D3(BJ)": 11.86}, "agreement": "They agree on its sign, and span 0.16 eV (1% of ωB97M-V's).", "of_which_eV": {"zero-point": -0.11, "spin–orbit": 0.0}, "dissociation_energy_of_Zr(NMe2)3(SMe)⁺_into_these_in_ωB97M-V_eV": 4.58}, {"dissociative attachment": "e⁻ + Zr(NMe2)3(SMe) → Zr(NMe2)3⁻ + SMe", "eV": {"ωB97M-V": 3.77, "PBE0-D3(BJ)": 3.7, "r²SCAN-D4": 3.65, "B2GP-PLYP-D3(BJ)": 3.74}, "agreement": "They agree on its sign, and span 0.12 eV (3% of ωB97M-V's).", "of_which_eV": {"zero-point": -0.18, "spin–orbit": -0.01}, "dissociation_energy_of_Zr(NMe2)3(SMe)⁻_into_these_in_ωB97M-V_eV": 3.8}, {"dissociative attachment": "e⁻ + Zr(NMe2)3(SMe) → Zr(NMe2)3 + SMe⁻", "eV": {"ωB97M-V": 2.05, "PBE0-D3(BJ)": 2.08, "r²SCAN-D4": 2.02, "B2GP-PLYP-D3(BJ)": 2.22}, "agreement": "They agree on its sign, and span 0.20 eV (10% of ωB97M-V's).", "of_which_eV": {"zero-point": -0.09, "spin–orbit": 0.0}, "dissociation_energy_of_Zr(NMe2)3(SMe)⁻_into_these_in_ωB97M-V_eV": 2.08}, {"ion pair": "e⁻ + Zr(NMe2)3(SMe) → Zr(NMe2)3⁺ + SMe⁻ + e⁻", "eV": {"ωB97M-V": 7.22, "PBE0-D3(BJ)": 7.22, "r²SCAN-D4": 7.17, "B2GP-PLYP-D3(BJ)": 7.29}, "agreement": "They agree on its sign, and span 0.12 eV (2% of ωB97M-V's).", "of_which_eV": {"zero-point": -0.02, "spin–orbit": 0.0}}]}], "notes": ["In ωB97M-V the lowest dissociative ionisation here is e⁻ + Zr(NMe2)3(SMe) → Zr(NMe2)3⁺ + SMe + 2 e⁻, at 9.02 eV. It's the lowest in the other methods too.", "In ωB97M-V the lowest dissociative attachment here is e⁻ + Zr(NMe2)3(SMe) → Zr(NMe2)3 + SMe⁻, at 2.05 eV. It's the lowest in the other methods too."]}, "structures": [{"species": "Zr(NMe2)3(SMe)", "spin": "singlet", "in_ωB97X-D3(BJ)": {"parts": [{"part": "Zr", "count": 1, "Hirshfeld_charge_e": 0.6}, {"part": "NMe2", "count": 2, "distances_Å": {"Zr–N": 2.028}, "Hirshfeld_charge_e": -0.13}, {"part": "NMe2", "count": 1, "distances_Å": {"Zr–N": 2.017}, "Hirshfeld_charge_e": -0.1}, {"part": "SMe", "count": 1, "distances_Å": {"Zr–S": 2.484}, "Hirshfeld_charge_e": -0.24}], "angles_degrees": {"N–Zr–N": [109, 110, 112], "N–Zr–S": [107, 108, 112]}, "zero_point_energy_eV": 7.758, "atoms_Å": "Zr 0.000 0.000 0.000; C 0.786 2.368 1.511; N 0.291 1.997 0.199; C -0.005 3.129 -0.650; H 0.986 1.465 2.120; H 0.058 2.980 2.077; H 1.737 2.933 1.453; H 0.896 3.744 -0.840; H -0.385 2.785 -1.625; H -0.770 3.793 -0.200; C -2.150 0.273 -1.856; N -0.867 -0.403 -1.776; C -0.560 -1.230 -2.920; H -2.331 0.871 -0.939; H -2.202 0.973 -2.712; H -2.992 -0.439 -1.939; H 0.417 -1.719 -2.783; H -0.512 -0.636 -3.853; H -1.321 -2.021 -3.069; C 1.664 -2.375 0.077; N 1.788 -0.933 0.189; C 3.129 -0.483 0.485; H 0.615 -2.659 -0.133; H 1.951 -2.892 1.013; H 2.286 -2.785 -0.743; H 3.500 -0.898 1.444; H 3.154 0.616 0.557; H 3.847 -0.784 -0.302; C -0.353 -0.876 3.180; S -1.505 -0.883 1.768; H -0.625 -1.693 3.862; H -0.418 0.072 3.733; H 0.689 -1.034 2.860"}}, {"species": "Zr(NMe2)3(SMe)⁺", "spin": "doublet", "⟨S²⟩_in_ωB97M-V": 0.76, "starts_relaxed": {"by the learned potential": 36, "by DFT": 3}, "in_ωB97X-D3(BJ)": {"parts": [{"part": "Zr", "count": 1, "Hirshfeld_charge_e": 0.64, "Hirshfeld_spin": -0.01}, {"part": "NMe2", "count": 1, "distances_Å": {"Zr–N": 2.265}, "Hirshfeld_charge_e": 0.4, "Hirshfeld_spin": 0.93}, {"part": "NMe2", "count": 1, "distances_Å": {"Zr–N": 1.99}, "Hirshfeld_charge_e": 0.01, "Hirshfeld_spin": 0.05}, {"part": "NMe2", "count": 1, "distances_Å": {"Zr–N": 1.99}, "Hirshfeld_charge_e": 0.0, "Hirshfeld_spin": 0.0}, {"part": "SMe", "count": 1, "distances_Å": {"Zr–S": 2.402}, "Hirshfeld_charge_e": -0.05, "Hirshfeld_spin": 0.03}], "angles_degrees": {"N–Zr–N": [102, 104, 113], "N–Zr–S": [102, 115, 118]}, "zero_point_energy_eV": 7.763, "atoms_Å": "Zr 0.000 0.000 0.000; C 1.905 2.688 0.100; N 0.575 2.186 -0.135; C -0.419 3.194 -0.410; H 2.561 1.894 0.480; H 1.880 3.535 0.808; H 2.317 3.075 -0.851; H -0.030 3.953 -1.109; H -1.337 2.745 -0.809; H -0.669 3.709 0.538; C -2.132 0.126 -1.872; N -0.751 -0.353 -1.809; C -0.323 -1.020 -3.027; H -2.438 0.583 -0.910; H -2.258 0.889 -2.660; H -2.838 -0.698 -2.066; H 0.704 -1.397 -2.924; H -0.357 -0.330 -3.889; H -0.979 -1.878 -3.253; C 2.590 -0.809 -0.838; N 1.720 -0.945 0.325; C 2.284 -1.757 1.391; H 2.120 -0.157 -1.603; H 2.796 -1.780 -1.320; H 3.554 -0.343 -0.569; H 2.523 -2.771 1.028; H 1.566 -1.858 2.218; H 3.213 -1.309 1.787; C -0.260 0.346 2.942; S -1.619 0.020 1.774; H -0.178 -0.478 3.662; H -0.461 1.280 3.482; H 0.730 0.455 2.453"}}, {"species": "Zr(NMe2)3(SMe)⁻", "spin": "doublet", "⟨S²⟩_in_ωB97M-V": 0.75, "starts_relaxed": {"by the learned potential": 36, "by DFT": 3}, "in_ωB97X-D3(BJ)": {"parts": [{"part": "Zr", "count": 1, "Hirshfeld_charge_e": 0.48, "Hirshfeld_spin": 0.73}, {"part": "NMe2", "count": 2, "distances_Å": {"Zr–N": 2.119}, "Hirshfeld_charge_e": -0.36, "Hirshfeld_spin": 0.04}, {"part": "NMe2", "count": 1, "distances_Å": {"Zr–N": 2.112}, "Hirshfeld_charge_e": -0.34, "Hirshfeld_spin": 0.04}, {"part": "SMe", "count": 1, "distances_Å": {"Zr–S": 2.505}, "Hirshfeld_charge_e": -0.42, "Hirshfeld_spin": 0.12}], "angles_degrees": {"N–Zr–N": [104, 108, 113], "N–Zr–S": [101, 113, 117]}, "zero_point_energy_eV": 7.622, "atoms_Å": "Zr 0.000 0.000 0.000; C -0.262 3.051 0.884; N 0.513 2.046 0.202; C 1.570 2.634 -0.581; H -1.068 2.578 1.469; H -0.735 3.782 0.186; H 0.353 3.653 1.594; H 2.309 3.192 0.041; H 2.132 1.851 -1.122; H 1.196 3.357 -1.344; C -2.665 -0.280 -1.820; N -1.233 -0.210 -1.706; C -0.601 -0.072 -2.995; H -3.122 -0.361 -0.820; H -3.104 0.616 -2.320; H -3.005 -1.163 -2.412; H 0.497 -0.003 -2.882; H -0.933 0.837 -3.549; H -0.799 -0.940 -3.667; C 1.561 -2.512 -1.046; N 1.671 -1.227 -0.404; C 3.004 -0.965 0.068; H 0.525 -2.681 -1.388; H 1.832 -3.358 -0.373; H 2.220 -2.597 -1.942; H 3.365 -1.730 0.795; H 3.048 0.014 0.577; H 3.755 -0.939 -0.758; C 0.082 0.337 3.441; S -1.030 -0.475 2.234; H -0.503 0.723 4.292; H 0.618 1.179 2.976; H 0.824 -0.378 3.832"}}], "notes_on_the_results": {"doubts": ["The methods disagree on the spin of Zr(NMe2)2(SMe)⁻: the triplet is lower in PBE0-D3(BJ) and r²SCAN-D4, by up to 0.11 eV. The relaxed Zr(NMe2)2(SMe)⁻ is taken as the singlet in every method."]}, "run_times": ["ωB97X-D3(BJ) relaxations of a neutral species, with its vibrations, and its single points in four functionals and with spin–orbit coupling, and its ions at that structure, its Hartree–Fock orbitals and its dipole in small fields, in PySCF, 3 runs (24 to 33 atoms): 1,886 to 2,903 s each on 16 vCPUs (AMD EPYC).", "search over the ions' shapes, conformers and spins, with the learned potential OrbMol-v2, 5 runs (5 to 33 atoms): 27 to 305 s each on 4 vCPUs (AMD EPYC, Intel Xeon).", "ωB97X-D3(BJ) relaxations of a cation, with its vibrations, and its single points in four functionals and with spin–orbit coupling, in PySCF, 3 runs (24 to 33 atoms): 1,178 to 4,939 s each on 16 vCPUs (AMD EPYC).", "ωB97X-D3(BJ) relaxations of an anion, with its vibrations, and its single points in four functionals and with spin–orbit coupling, in PySCF, 3 runs (24 to 33 atoms): 1,947 to 4,481 s each on 16 vCPUs (AMD EPYC).", "search over shapes, conformers and spins, with the learned potential OrbMol-v2 (24 atoms): 93 s on 4 vCPUs (AMD EPYC).", "ωB97X-D3(BJ) relaxations of a neutral species, with its vibrations, and its single points in four functionals and with spin–orbit coupling, and its ions at that structure, its Hartree–Fock orbitals and its dipole in small fields, in PySCF, 2 runs (5 to 9 atoms): 114 to 333 s each on 4 vCPUs (AMD EPYC).", "ωB97X-D3(BJ) relaxations of a cation, with its vibrations, and its single points in four functionals and with spin–orbit coupling, in PySCF, 2 runs (5 to 9 atoms): 112 to 185 s each on 4 vCPUs (AMD EPYC, Intel Xeon).", "ωB97X-D3(BJ) relaxations of an anion, with its vibrations, and its single points in four functionals and with spin–orbit coupling, in PySCF, 2 runs (5 to 9 atoms): 72 to 236 s each on 4 vCPUs (AMD EPYC)."]}